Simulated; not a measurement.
{"formula": "Hf3Ti3NiSb2", "space_group": "P-62m", "property": "plasma frequency and Fermi velocity", "method": {"name": "r²SCAN", "program": "The DFT code and BoltzTraP2 26.3.1", "known_error": "In our tests on 28 metals, its plasma frequencies missed the measured ones by 13% in the median and were mostly too high, most of all in the magnets Fe and FeSn, at 1.7 and 2.6 times the measured."}, "notes": ["BoltzTraP2 interpolated the bands from 298 irreducible k-points. The sums over the Fermi surface are at 300 K, without spin–orbit coupling. The plasma frequency is Drude's, unscreened. All electrons are taken to have one mean free path λ, which isn't calculated. Correlations that make electrons heavier are left out.", "These are the figures of the magnetic order that is given, and can change much with that order.", "The remaining notes are on the crystal's structure and ground state.", "A non-collinear magnetic order, of which none was calculated, may be lower."], "caution": "Some of these results are doubtful; see the notes after them.", "structure": {"cell": {"a": 7.549, "c": 3.504}, "sites": [["Hf", "3f", 0.2438, 0, 0], ["Ti", "3g", 0.6004, 0, 0.5], ["Ni", "1b", 0, 0, 0.5], ["Sb", "2c", "1/3", "2/3", 0]], "relaxed_in": "r²SCAN", "starting_structure": "a calculated one from the Open Quantum Materials Database"}, "values": {"plasma_frequency_eV": 1.98, "rms_fermi_velocity_1e5_m_per_s": 2.55, "resistivity_times_mean_free_path_1e-16_ohm_m2": 34.7, "lowest_plasma_frequency_eV": 0.73, "highest_plasma_frequency_eV": 3.28, "resistivity_times_mean_free_path_along_best_axis_1e-16_ohm_m2": 13.3, "resistivity_times_mean_free_path_along_worst_axis_1e-16_ohm_m2": 176}, "ground_state": {"method": "r²SCAN", "program": "dft", "energy_above_hull_meV_per_atom": 35, "magnetic_order": "antiferromagnetic"}, "notes_on_the_results": {"notes": ["The plasma frequency is 0.73 eV in the ab plane and 3.28 along c, with a root mean square of 1.98. On their own k-mesh, these sums have 0.45 states per eV and atom at the Fermi level.", "The resistivity times λ is 176 × 10⁻¹⁶ Ω m² in the ab plane and 13.3 along c, with a harmonic mean of 34.7.", "Its free electrons move almost only along one direction. Such a metal often opens a gap by a Peierls distortion, which needs a larger cell or less symmetry than the relaxation allows.", "The remaining notes are on the crystal's structure and ground state.", "Only some starts reach its moments, and DFT often gives such a metal moments that the real one lacks, so this one's may not be real.", "In its magnetic order, a distortion strains the crystal by up to 0.4% and shifts atoms by up to 0.01 Å, which is averaged out in the structure that is given."]}, "run_times": {"this_property": ["r²SCAN single point with band energies, 5 runs (18 atoms, 512 k-points, spin-polarised): from 1.8 min (bands at 48 k-points) to 10 min (bands at 320 k-points) on 16 vCPUs, summing to 26 min.", "BoltzTraP2, band interpolation and Boltzmann transport, 3 runs (18 atoms, 18 bands): from 4 s (110 irreducible k-points) to 5 s (298 irreducible k-points) on 4 vCPUs, summing to 14 s.", "Together these used 6.9 vCPU-hours."]}}